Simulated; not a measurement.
{"formula": "AuF", "space_group": "Pnma", "property": "band gap", "method": {"name": "HSE06, without phonons or spin–orbit coupling, but for the values that name the coupling", "program": "dft", "known_error": "In our tests on 27 semiconductors to which it gave under 1 eV, HSE06 missed the measured gap by 0.2 eV on average."}, "notes": ["HSE06's band edges were sought on its k-mesh, at points where the ground state's bands lie at or near their edges, and where its own levels pointed to a narrower gap. So a place that symmetry doesn't fix is usually taken from those bands, and is only rough.", "The change that spin–orbit coupling makes to the gap is from HSE06 made self-consistent with it.", "In our tests on 16 gaps under 4 eV, HSE06 with the coupling was 0.2 eV narrower than measured on average, and it can be 1 eV narrower in an ionic crystal.", "Coordinates of k are in the reciprocal axes of the conventional cell."], "caution": "The crystal's structure or ground state is in some doubt; see the notes after the results.", "values": {"band_gap_eV": 0.19, "gap_type": "indirect", "valence_top_at": "zone-boundary point k = (0.5, 0, 0.5)", "conduction_bottom_at": "near k = (0, 0.2, 0)", "least_direct_gap_eV": 0.5, "least_direct_gap_at": "zone-boundary point k = (0.5, 0, 0.5)", "band_gap_with_spin_orbit_eV": 0.29, "least_direct_gap_with_spin_orbit_eV": 0.57}, "structure": {"cell": {"a": 11.145, "b": 3.328, "c": 3.155}, "sites": [["Au", "4c", 0.0768, 0.25, 0.1233], ["F", "4c", 0.3149, 0.25, 0.8108]], "relaxed_in": "r²SCAN+rVV10", "starting_structure": "a calculated one from the Open Quantum Materials Database"}, "ground_state": {"method": "r²SCAN+rVV10", "program": "dft", "energy_above_hull_meV_per_atom": 36, "band_gap_eV": 0.0, "band_gap_with_spin_orbit_eV": 0.0, "magnetic_order": "none"}, "notes_on_the_results": {"notes": ["The remaining notes are on the crystal's structure and ground state.", "The ground state's bands, in r²SCAN+rVV10, touch or overlap only slightly, and that functional can close a real gap."]}, "run_times": {"this_property": ["HSE06 single point with band energies, 4 runs (8 atoms, 144 k-points): from 18 s (bands at 4 k-points) to 24 s (bands at 5 k-points) on 16 vCPUs (AMD EPYC), summing to 81 s.", "HSE06+SOC single point with band energies, 4 runs (8 atoms, 144 k-points): from 1.9 min (bands at 5 k-points) to 2.7 min (bands at 4 k-points) on 16 vCPUs (AMD EPYC), summing to 8.7 min.", "Together these used 2.7 vCPU-hours."]}}